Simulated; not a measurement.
{"material": "amorphous SiO₂/largely crystalline HfO₂ with an oxide layer of 50% Nb and 50% Zr, at 10.9×10¹⁴ cations/cm²", "family": "thinner and thicker dipole layers between amorphous silica and largely crystalline hafnia", "design": {"dopant": "Zr", "codopant": "Nb", "share": 50, "cations": 12}, "added_cations_1e14_per_cm2": {"Nb": 5.44, "Zr": 5.44}, "method": "Learned potentials made this structure. NEP89 quenched the two films, and PET-MAD relaxed them, and then, with every mass set to 25 u, melted the middle of the stack at 5000 K, held it at 3200 K for 4.5 ps, cooled it to 1400 K in 9 ps and then to 100 K, and relaxed it. r²SCAN at 500 eV (PAW, Γ point, dipole correction) then relaxed it for up to 12 steps, towards 0.12 eV/Å. Atoms tagged 0 stayed where the potentials put them, and those tagged 2 moved as one body. The undoped stacks' and crystalline oxides' values were calculated beforehand in the DFT code, with the same PAW files. A threshold shift is the vacuum step of a blank, which is the same stack with a layer of HfO₂, less this stack's. The blank's layer has as many cations as this one. What HSE06 adds to the blank is taken from a blank with eight. No cell was tested for whether bonds still join the silica to the hafnia.", "check_against_measurements": "At this dose the method failed its check. With La, Al and Y, mean shifts from the blank were 0.37 V off, where predicting no shift gives 0.29, though the three came out in the measured order. From the stack with no layer, which wasn't the check's zero, they were 0.20 V off. The measured values were interpolated or scaled from other doses, and the other elements and quantities are unchecked at this one. No measured shift was compared for Nb. No measured shift was compared for Zr.", "limits": "There is no silicon channel, gate metal or fixed charge, and the layer was put at the interface by hand. The potentials have no explicit long-range electrostatics. PET-MAD's energies favour large dipoles more than r²SCAN's do, so it probably exaggerates differences between layers. The slab's free faces can set its gap. The melt's height is fixed by an assumed volume for each oxide, which the added thickness mostly repeats.", "note": "This is one small glass. Its step scatters from glass to glass by 0.6 to 1.2 V, depending on the layer, so only the mean of many is a prediction. A state's shares are as the DFT code divides it among the atoms, and another division would give other shares.", "zero_of_the_shifts": "The blank only adds HfO₂ to HfO₂, which should shift nothing, yet its vacuum step lies 0.41 ± 0.05 V from that of the stack with no layer, for an unknown cause. So the zero of these shifts is unsure by about that much, and those from the blank were mostly more negative than the measured ones. This layer's mean shift is negative from the blank and positive from the stack with no layer, so the calculation doesn't show which way it moves a threshold.", "threshold_shift_of_all_cells_V": {"mean": -0.252, "standard_error": 0.07, "cells": 127, "mean_from_the_stack_with_no_layer": 0.148}, "r2SCAN": {"vacuum_step_hafnia_less_silica_eV": -1.986, "slab_gap_eV": 3.479, "highest_filled_state_shares": {"Si": 0.01, "O": 0.96, "Hf": 0.0, "Nb": 0.01, "Zr": 0.02}, "lowest_empty_state_shares": {"Si": 0.0, "O": 0.33, "Hf": 0.07, "Nb": 0.59, "Zr": 0.01}, "threshold_shift_V": 0.224, "largest_force_left_eV_per_angstrom": 0.195, "dopants": {"Nb": {"effective_coordination_number": 5.09, "oxygen_bond_angstrom": 1.94, "share_of_its_oxygens_on_Si": 0.0, "share_of_its_oxygens_on_Hf": 0.54}, "Zr": {"effective_coordination_number": 5.18, "oxygen_bond_angstrom": 2.079, "share_of_its_oxygens_on_Si": 0.24, "share_of_its_oxygens_on_Hf": 0.32}}, "Si_O_Si_bridges": 45, "oxygens_on_one_Si": 6, "O_O_bonds": 0}, "structure_from_the_learned_potentials": {"cell_angstrom": [10.5, 10.5, 31.0], "elements": "Si O O Si O O O O O O O O O O Si O O O O Si O Si O Si O O O Si O O Si O Si Si O O O O O Si O O Si Si Si Si Si O O O O O O Si Si O O O Si Si Si Si O O O O O O Si Si O O O O Hf O O Hf Hf O O Hf O O O O O Hf Hf O O Hf Hf O O Hf O O O O O Hf O O O Hf Hf Hf O O Hf O O O Hf O O O O O O O O Hf O Hf Hf Hf Hf O O O O O O O O Hf Hf Hf Hf O O O O Nb Zr Nb Zr O O O O Nb O O O Nb O Nb Zr Zr O O O Zr O O O O O O O O Zr O O O O Nb O O O", "tags": "100111110011010010000000101011011001100100010100000110010011110011111001221221222221111112221121211121212221121212221122112211212111221212221111111111111111111111111111111111111111111", "positions_angstrom": [[5.579, 5.216, 9.982], [6.033, 1.217, 6.358], [3.886, 8.082, 8.674], [3.146, 3.585, 10.91], [1.859, 8.758, 14.815], [0.384, 9.715, 12.754], [10.199, 0.071, 10.05], [7.102, 4.829, 10.363], [4.447, 2.524, 8.085], [1.002, 2.716, 5.322], [2.004, 0.864, 14.054], [7.235, 2.252, 10.927], [8.086, 0.843, 8.044], [1.633, 7.511, 9.873], [3.244, 1.565, 8.615], [6.092, 9.52, 7.89], [2.242, 4.913, 10.745], [9.304, 9.105, 8.093], [6.905, 5.936, 6.087], [1.547, 9.244, 5.925], [5.449, 5.414, 8.337], [9.769, 4.477, 8.554], [0.288, 3.91, 7.454], [2.596, 6.413, 6.048], [6.265, 0.325, 12.372], [10.462, 9.365, 5.646], [7.742, 10.16, 10.275], [6.982, 0.121, 7.061], [3.03, 2.939, 12.42], [4.646, 4.012, 10.515], [2.14, 1.703, 5.936], [9.055, 3.941, 11.973], [4.665, 6.991, 12.438], [4.805, 9.402, 8.862], [7.857, 9.764, 5.992], [9.016, 3.324, 9.383], [10.478, 10.292, 15.455], [8.753, 5.523, 7.864], [1.642, 5.239, 5.45], [2.459, 1.42, 12.589], [5.622, 3.816, 6.186], [9.032, 7.354, 6.029], [8.516, 5.862, 6.3], [7.526, 0.76, 11.47], [4.952, 2.414, 6.534], [10.387, 0.346, 11.669], [9.152, 8.893, 6.458], [4.192, 6.049, 6.029], [2.104, 0.169, 5.384], [2.278, 7.878, 5.343], [9.487, 4.816, 5.439], [2.795, 2.274, 9.985], [2.369, 9.953, 17.511], [5.515, 5.344, 6.701], [2.284, 7.912, 8.426], [5.171, 9.59, 10.386], [2.138, 6.531, 7.603], [2.01, 1.713, 7.572], [8.872, 10.314, 9.105], [1.049, 10.034, 14.226], [1.115, 6.101, 10.562], [8.108, 3.599, 10.714], [3.814, 0.082, 8.452], [1.738, 9.137, 7.529], [0.045, 5.425, 9.584], [8.942, 0.814, 12.261], [5.178, 6.49, 10.973], [3.599, 0.369, 12.08], [4.946, 10.0, 11.917], [0.465, 4.179, 5.864], [3.65, 2.209, 5.587], [4.895, 8.597, 12.69], [7.36, 10.102, 25.612], [2.112, 3.091, 25.629], [2.32, 8.379, 21.561], [2.112, 10.095, 25.617], [4.555, 6.588, 25.678], [7.455, 1.589, 21.574], [5.984, 3.091, 24.138], [9.799, 3.094, 25.675], [7.359, 3.098, 25.606], [0.739, 10.096, 24.146], [9.801, 6.598, 25.669], [9.176, 0.963, 20.834], [3.638, 3.457, 18.352], [7.969, 2.373, 16.462], [0.994, 1.956, 16.905], [5.061, 9.997, 20.332], [7.452, 4.783, 21.35], [2.112, 6.598, 25.628], [4.555, 3.086, 25.673], [0.741, 3.097, 24.155], [2.189, 4.873, 21.499], [6.113, 3.11, 22.031], [10.124, 4.845, 23.86], [7.516, 8.118, 21.604], [2.148, 8.343, 23.666], [1.041, 10.096, 21.953], [6.204, 6.507, 21.989], [9.136, 4.69, 16.854], [7.396, 8.345, 23.661], [10.126, 6.624, 20.115], [10.122, 8.347, 23.854], [1.0, 6.638, 21.955], [2.151, 4.848, 23.673], [8.654, 8.346, 25.243], [3.404, 1.338, 25.251], [5.095, 2.877, 19.838], [3.622, 8.453, 19.874], [7.398, 4.853, 23.657], [2.48, 1.406, 21.472], [4.555, 10.088, 25.676], [6.08, 8.158, 20.171], [9.801, 10.096, 25.669], [8.651, 1.346, 25.24], [7.395, 1.346, 23.654], [2.271, 7.285, 16.891], [8.715, 6.445, 21.644], [10.123, 1.349, 23.856], [4.868, 1.339, 23.854], [7.244, 3.194, 19.896], [0.585, 4.761, 20.224], [4.873, 4.842, 23.863], [3.404, 8.338, 25.251], [1.088, 3.024, 22.021], [3.736, 8.506, 17.739], [8.651, 4.845, 25.243], [10.422, 10.05, 20.131], [5.985, 10.092, 24.143], [8.799, 3.29, 21.847], [4.598, 6.683, 18.281], [3.907, 5.505, 15.969], [2.148, 1.35, 23.666], [4.871, 8.339, 23.86], [5.569, 4.942, 20.131], [7.361, 6.597, 25.622], [6.148, 1.126, 20.115], [0.742, 6.596, 24.151], [5.99, 6.592, 24.148], [3.407, 4.839, 25.256], [10.163, 2.93, 20.402], [10.325, 10.125, 18.147], [3.588, 6.678, 21.855], [5.352, 6.419, 13.816], [8.079, 10.142, 17.056], [4.757, 6.628, 20.339], [0.602, 8.663, 16.825], [6.543, 9.403, 16.478], [3.312, 7.196, 14.883], [6.52, 10.042, 21.966], [10.22, 7.33, 15.598], [0.518, 4.895, 14.76], [4.511, 8.457, 15.869], [5.902, 2.181, 16.002], [8.993, 8.63, 20.38], [3.626, 10.143, 21.778], [3.494, 3.195, 21.222], [7.773, 3.797, 18.059], [1.499, 4.82, 17.467], [0.068, 5.676, 16.475], [2.677, 1.492, 17.694], [9.621, 1.208, 16.951], [5.997, 3.646, 14.945], [8.585, 5.139, 19.521], [8.175, 5.732, 14.138], [6.605, 5.75, 15.267], [0.356, 6.404, 11.951], [6.208, 0.384, 15.313], [3.723, 1.11, 19.635], [4.065, 1.774, 16.295], [3.121, 6.779, 12.888], [9.438, 2.543, 18.545], [3.012, 5.65, 19.753], [1.126, 1.421, 19.946], [9.829, 5.285, 13.213], [7.027, 7.699, 15.952], [5.4, 9.677, 18.076], [1.06, 1.447, 11.746], [6.006, 2.675, 17.887], [3.282, 5.207, 17.747], [10.353, 7.016, 18.092], [6.706, 5.068, 17.235], [1.022, 8.303, 20.03]]}, "structure_after_r2SCAN": {"cell_angstrom": [10.5, 10.5, 31.0], "elements": "Si O O Si O O O O O O O O O O Si O O O O Si O Si O Si O O O Si O O Si O Si Si O O O O O Si O O Si Si Si Si Si O O O O O O Si Si O O O Si Si Si Si O O O O O O Si Si O O O O Hf O O Hf Hf O O Hf O O O O O Hf Hf O O Hf Hf O O Hf O O O O O Hf O O O Hf Hf Hf O O Hf O O O Hf O O O O O O O O Hf O Hf Hf Hf Hf O O O O O O O O Hf Hf Hf Hf O O O O Nb Zr Nb Zr O O O O Nb O O O Nb O Nb Zr Zr O O O Zr O O O O O O O O Zr O O O O Nb O O O", "tags": "100111110011010010000000101011011001100100010100000110010011110011111001221221222221111112221121211121212221121212221122112211212111221212221111111111111111111111111111111111111111111", "positions_angstrom": [[5.576, 5.182, 9.956], [6.033, 1.217, 6.358], [3.886, 8.082, 8.674], [3.139, 3.535, 10.969], [1.64, 8.336, 14.539], [0.4, 9.516, 12.422], [10.242, 0.181, 9.916], [7.09, 4.799, 10.371], [4.447, 2.524, 8.085], [1.002, 2.716, 5.322], [1.95, 0.519, 13.95], [7.299, 2.249, 10.962], [8.086, 0.843, 8.044], [1.639, 7.482, 9.868], [3.244, 1.565, 8.615], [6.092, 9.52, 7.89], [2.2, 4.852, 10.859], [9.304, 9.105, 8.093], [6.905, 5.936, 6.087], [1.547, 9.244, 5.925], [5.449, 5.414, 8.337], [9.769, 4.477, 8.554], [0.288, 3.91, 7.454], [2.596, 6.413, 6.048], [6.382, 0.296, 12.375], [10.462, 9.365, 5.646], [7.821, 10.148, 10.282], [6.982, 0.121, 7.061], [3.061, 2.813, 12.463], [4.624, 4.022, 10.566], [2.14, 1.703, 5.936], [9.157, 4.0, 11.885], [4.631, 7.006, 12.242], [4.805, 9.402, 8.862], [7.857, 9.764, 5.992], [8.999, 3.312, 9.342], [10.28, 9.834, 15.067], [8.753, 5.523, 7.864], [1.642, 5.239, 5.45], [2.517, 1.268, 12.593], [5.622, 3.816, 6.186], [9.032, 7.354, 6.029], [8.516, 5.862, 6.3], [7.625, 0.758, 11.468], [4.952, 2.414, 6.534], [10.45, 0.315, 11.529], [9.152, 8.893, 6.458], [4.192, 6.049, 6.029], [2.104, 0.169, 5.384], [2.278, 7.878, 5.343], [9.487, 4.816, 5.439], [2.817, 2.255, 9.997], [2.144, 9.381, 17.238], [5.515, 5.344, 6.701], [2.284, 7.912, 8.426], [5.216, 9.597, 10.375], [2.138, 6.531, 7.603], [2.01, 1.713, 7.572], [8.891, 10.333, 9.067], [0.98, 9.694, 13.935], [1.118, 6.082, 10.583], [8.143, 3.608, 10.699], [3.814, 0.082, 8.452], [1.738, 9.137, 7.529], [0.068, 5.398, 9.587], [9.062, 0.81, 12.228], [5.188, 6.532, 10.805], [3.73, 0.272, 12.158], [5.089, 9.931, 11.933], [0.465, 4.179, 5.864], [3.65, 2.209, 5.587], [5.175, 8.491, 12.647], [7.279, 9.482, 25.207], [2.031, 2.471, 25.225], [2.221, 7.764, 21.165], [2.031, 9.475, 25.212], [4.474, 5.968, 25.274], [7.382, 0.959, 21.159], [5.903, 2.471, 23.733], [9.718, 2.474, 25.271], [7.278, 2.478, 25.201], [0.658, 9.476, 23.741], [9.72, 5.978, 25.264], [9.12, 0.348, 20.458], [3.493, 2.84, 18.066], [7.774, 1.807, 16.087], [0.813, 1.38, 16.572], [4.96, 9.395, 19.939], [7.358, 4.163, 20.957], [2.031, 5.978, 25.223], [4.474, 2.466, 25.268], [0.66, 2.477, 23.75], [2.105, 4.244, 21.108], [6.024, 2.481, 21.622], [10.044, 4.225, 23.455], [7.414, 7.514, 21.2], [2.067, 7.723, 23.261], [0.956, 9.496, 21.532], [6.105, 5.893, 21.581], [9.181, 3.961, 16.481], [7.315, 7.725, 23.256], [10.021, 6.018, 19.775], [10.042, 7.727, 23.449], [0.901, 6.034, 21.557], [2.07, 4.228, 23.268], [8.573, 7.726, 24.838], [3.323, 0.718, 24.846], [5.01, 2.253, 19.477], [3.521, 7.827, 19.526], [7.317, 4.233, 23.252], [2.386, 0.781, 21.08], [4.474, 9.468, 25.271], [5.991, 7.542, 19.759], [9.72, 9.476, 25.264], [8.57, 0.726, 24.835], [7.314, 0.726, 23.249], [2.001, 6.718, 16.504], [8.615, 5.834, 21.265], [10.042, 0.729, 23.451], [4.787, 0.719, 23.45], [7.152, 2.586, 19.508], [0.499, 4.155, 19.845], [4.792, 4.222, 23.458], [3.323, 7.718, 24.847], [0.987, 2.387, 21.619], [3.474, 7.904, 17.398], [8.57, 4.225, 24.838], [10.334, 9.435, 19.7], [5.904, 9.472, 23.738], [8.706, 2.674, 21.444], [4.45, 6.1, 17.896], [3.784, 4.944, 15.635], [2.067, 0.73, 23.261], [4.791, 7.719, 23.456], [5.474, 4.336, 19.707], [7.28, 5.977, 25.217], [6.094, 0.493, 19.68], [0.661, 5.976, 23.746], [5.909, 5.972, 23.744], [3.326, 4.219, 24.851], [10.068, 2.327, 20.005], [10.084, 9.522, 17.736], [3.505, 6.062, 21.485], [5.008, 6.052, 13.53], [7.851, 9.59, 16.643], [4.67, 6.024, 19.959], [0.359, 8.144, 16.343], [6.293, 8.834, 16.143], [3.045, 6.652, 14.519], [6.43, 9.424, 21.563], [9.936, 6.765, 15.188], [0.667, 4.695, 14.473], [4.213, 7.895, 15.531], [5.69, 1.632, 15.656], [8.92, 8.022, 20.028], [3.538, 9.519, 21.41], [3.395, 2.594, 20.867], [7.676, 3.223, 17.673], [1.415, 4.205, 17.172], [0.002, 5.134, 16.259], [2.459, 0.917, 17.405], [9.417, 0.646, 16.561], [5.748, 3.109, 14.618], [8.508, 4.524, 19.153], [7.868, 5.27, 13.898], [6.288, 5.212, 14.926], [0.314, 6.445, 11.941], [5.909, -0.176, 15.005], [3.642, 0.508, 19.316], [3.877, 1.246, 16.025], [3.035, 7.018, 12.52], [9.282, 1.921, 18.188], [2.912, 5.055, 19.389], [1.059, 0.822, 19.496], [9.762, 5.363, 13.207], [6.729, 7.129, 15.667], [5.155, 9.082, 17.733], [1.163, 1.345, 11.698], [5.853, 2.2, 17.52], [3.204, 4.57, 17.403], [10.154, 6.448, 17.712], [6.716, 4.557, 16.865], [0.931, 7.686, 19.615]]}, "run_times": ["melt and quench of 2 cells with the learned potential PET-MAD, 64 runs (183 atoms): 2,606 to 5,944 s each on 4 vCPUs (AMD EPYC, Intel Xeon).", "r²SCAN relaxation, 127 runs (183 atoms): 111 to 763 s each on 16 vCPUs (AMD EPYC, Intel Xeon).", "HSE06 single point, 4 runs (183 atoms): 611 to 882 s each on 16 vCPUs (AMD EPYC, Intel Xeon)."]}